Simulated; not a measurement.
{"formula": "Na3LaS3", "space_group": "R-3", "property": "refractive index and optical absorption", "method": {"name": "r²SCAN+rVV10 by independent particles, moved to HSE06's gap, without excitons, local fields, phonons or spin–orbit coupling", "program": "dft", "known_error": "In our tests on 54 crystals with direct gaps over 1.2 eV, it missed the refractive index measured below the gap by 3% on average, while Abbe numbers were about a quarter too high, and absorption near the edge was often only half the measured."}, "notes": ["r²SCAN+rVV10 misplaces the f levels of La, so the transitions from or to them are unreliable.", "The remaining notes are on the crystal's structure and ground state.", "The gap in r²SCAN+rVV10 is typically 20 to 30% too narrow, by our tests."], "structure": {"cell": {"a": 7.763, "c": 20.487}, "sites": [["Na", "18f", 0.0123, 0.2865, 0.1169], ["La", "6c", 0, 0, 0.3336], ["S", "18f", 0.0077, 0.3813, 0.9208]], "relaxed_in": "r²SCAN+rVV10", "starting_structure": "a calculated one from the Alexandria database"}, "values": {"refractive_index_at_long_wavelengths": 2.03, "electronic_permittivity": 4.11, "refractive_index_at_589_nm": 2.12, "refractive_index_at_589_nm_by_polarisation": {"across c": 2.13, "along c": 2.1}, "birefringence_at_long_wavelengths": 0.023, "birefringence_at_589_nm": 0.027, "abbe_number": 16, "onset_of_direct_absorption_at_1_per_μm_eV": 4.16, "onset_above_band_gap_eV": 0.03, "onset_of_direct_absorption_at_10_per_μm_eV": 4.44, "direct_absorption_at_589_nm_per_μm": 0, "efficiency_of_an_ideal_solar_cell_0.5_μm_thick_by_direct_absorption_percent": 0.0}, "ground_state": {"method": "r²SCAN+rVV10", "program": "dft", "energy_above_hull_meV_per_atom": 64, "magnetic_order": "none"}, "notes_on_the_results": {"notes": ["Every transition is moved up by 0.52 eV, which makes the least direct gap 4.12 eV, as in HSE06. That is also its band gap.", "The transition across r²SCAN+rVV10's least direct gap, at Γ, is allowed: its Kane energy 2|p|²/m is 2.29 eV, as a mean over polarisations (0.00 across c and 6.9 along c).", "Some polarisation reaches 1 per μm at 4.12 eV, and at 4.27 eV all of them do, a spread of 0.14 eV. By axis, it is first reached at 4.27 eV across c and 4.12 eV along c.", "Up to 11 eV, the mean ε₂, smoothed by 0.1 eV, has peaks of 7.4 at 4.9 eV and 6.1 at 7.7 eV.", "The onsets share the error of HSE06's gap. In our tests on crystals other than halides to which it gave 4 to 6 eV, HSE06 missed 14 measured band gaps by 0.4 eV on average, nearly always too narrow, and 28 edges of absorption by as much, either way."]}, "run_times": {"this_property": ["HSE06 single point with band energies (14 atoms, 16 k-points, bands at 3 k-points): 15 s on 16 vCPUs (Intel Xeon).", "r²SCAN+rVV10 single point with independent-particle optics (14 atoms, 4×4×4 k-mesh, 145 bands, k·p interpolation between the k-points): 61 s on 4 vCPUs (Intel Xeon).", "r²SCAN+rVV10 single point with independent-particle optics (14 atoms, 4×4×4 k-mesh, 1 k-point for the optics, 57 empty bands): 37 s on 4 vCPUs (Intel Xeon).", "Together these used 11 vCPU-minutes."]}}